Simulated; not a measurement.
{"formula": "Y2Sc3Ru2", "space_group": "C2/m", "property": "plasma frequency and Fermi velocity", "method": {"name": "r²SCAN", "program": "The DFT code and BoltzTraP2 26.3.1", "known_error": "In our tests on 28 metals, its plasma frequencies missed the measured ones by 13% in the median and were mostly too high, most of all in the magnets Fe and FeSn, at 1.7 and 2.6 times the measured."}, "notes": ["BoltzTraP2 interpolated the bands from 2678 irreducible k-points. The sums over the Fermi surface are at 300 K, without spin–orbit coupling. The plasma frequency is Drude's, unscreened. All electrons are taken to have one mean free path λ, which isn't calculated. Correlations that make electrons heavier are left out."], "structure": {"cell": {"a": 11.123, "b": 3.874, "c": 8.092, "beta": 114.54}, "sites": [["Y", "4i", 0.3435, 0, 0.2041], ["Sc", "2a", 0, 0, 0], ["Sc", "4i", 0.1283, 0, 0.4274], ["Ru", "4i", 0.3427, 0, 0.7808]], "relaxed_in": "r²SCAN", "starting_structure": "a calculated one from the Alexandria database"}, "values": {"plasma_frequency_eV": 2.39, "rms_fermi_velocity_1e5_m_per_s": 2.28, "resistivity_times_mean_free_path_1e-16_ohm_m2": 21.2, "lowest_plasma_frequency_eV": 1.97, "highest_plasma_frequency_eV": 2.63, "resistivity_times_mean_free_path_along_best_axis_1e-16_ohm_m2": 18.5, "resistivity_times_mean_free_path_along_worst_axis_1e-16_ohm_m2": 29.5}, "ground_state": {"method": "r²SCAN", "program": "dft", "energy_above_hull_meV_per_atom": 52, "magnetic_order": "none"}, "notes_on_the_results": {"notes": ["The plasma frequency is 2.63 eV at 6° from c, 2.51 along b and 1.97 at 6° from the normal to the bc plane, with a root mean square of 2.39. On their own k-mesh, these sums have 0.95 states per eV and atom at the Fermi level.", "The resistivity times λ is 18.5 × 10⁻¹⁶ Ω m² at 5° from c, 18.8 along b and 29.5 at 5° from the normal to the bc plane, with a harmonic mean of 21.2."]}, "run_times": {"this_property": ["r²SCAN single point with band energies, 8 runs (7 atoms, 288 k-points): from 6 s (bands at 134 k-points) to 26 s (bands at 1,339 k-points) on 16 vCPUs (AMD EPYC), summing to 1.8 min.", "BoltzTraP2, band interpolation and Boltzmann transport, 4 runs (7 atoms, 7 bands): from 3 s (134 irreducible k-points) to 33 s (2,678 irreducible k-points) on 4 vCPUs (Intel Xeon), summing to 44 s.", "Together these used 31 vCPU-minutes."]}}